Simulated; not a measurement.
{"formula": "La4Y3In4", "space_group": "Immm", "property": "electric field gradients and quadrupole couplings", "method": {"name": "r²SCAN", "program": "dft", "known_error": "In our tests on 74 crystals, 83 quadrupole couplings of various elements lay typically 10% from the measured ones, and within 25% four times in five, though small ones can be far off."}, "notes": ["The gradients are for atoms at rest. Vzz is the tensor's principal value of largest size. A coupling is the size of eQVzz/h, for the isotope's tabulated quadrupole moment Q (Stone, IAEA, INDC(NDS)-0833, 2021). A site's number counts its element's sites in the structure's order.", "Spin–orbit coupling is left out, which can move the gradients at and beside In. In our tests it moved some heavy elements' by next to nothing, and Bi's in Bi₂Se₃ by over half."], "caution": "Some of these results are doubtful; see the notes after them.", "values": {"sites": {"La": {"Vzz_1e21_V_per_m2": -18.7, "asymmetry": 0.23, "isotope": "139La", "quadrupole_coupling_size_MHz": 93.3, "highest_NQR_line_MHz": 19.9}, "Y1": {"Vzz_1e21_V_per_m2": -4.96, "asymmetry": 0.54}, "Y2": {"Vzz_1e21_V_per_m2": -4.82, "asymmetry": 0.2}, "In1": {"Vzz_1e21_V_per_m2": 13.5, "asymmetry": 0.3, "Vzz_axis": "along a", "isotope": "115In", "quadrupole_coupling_size_MHz": 252, "highest_NQR_line_MHz": 41.8}, "In2": {"Vzz_1e21_V_per_m2": 15.0, "asymmetry": 0.51, "Vzz_axis": "along a", "isotope": "115In", "quadrupole_coupling_size_MHz": 280, "highest_NQR_line_MHz": 45.8}}}, "structure": {"cell": {"a": 3.618, "b": 9.592, "c": 19.864}, "sites": [["La", "8l", 0, 0.3355, 0.3368], ["Y", "2a", 0, 0, 0], ["Y", "4j", 0.5, 0, 0.4109], ["In", "4h", 0, 0.2228, 0.5], ["In", "4i", 0, 0, 0.282]], "relaxed_in": "r²SCAN", "starting_structure": "a calculated one from the Alexandria database"}, "ground_state": {"method": "r²SCAN", "program": "dft", "energy_above_hull_meV_per_atom": 79, "magnetic_order": "none"}, "notes_on_the_results": {"notes": ["By Löwdin's projections, In1's p orbital along the axis of Vzz holds 0.70 electrons, and the two across it 0.91 each on average; In2's p orbital along the axis of Vzz holds 0.66 electrons, and the two across it 0.86 each on average. These counts move charge from anions to cations, so they compare only between sites with like neighbours, and to about 0.03 electron. In our tests such counts followed large changes of a gradient, but not always those of about 10%.", "At La, Y1 and Y2, a coarser mesh of k-points may change the gradient by up to a quarter, or by 0.04 × 10²¹ V/m² where it is small."]}, "run_times": {"this_property": ["r²SCAN single point with electric field gradients, 2 runs (11 atoms): 13 s (320 k-points) and 14 s (648 k-points) on 16 vCPUs (AMD EPYC).", "r²SCAN single point (11 atoms, 320 k-points): 18 s on 16 vCPUs (AMD EPYC).", "Together these used 12 vCPU-minutes."]}}